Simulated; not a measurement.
{"formula": "PdPt5As", "space_group": "P4/mmm", "property": "orbital make-up of the electronic states", "method": {"name": "r²SCAN, with Löwdin's projections of the states", "program": "our DFT code", "known_error": "In our tests on 61 crystals, our DFT code and VASP agreed within 0.05 eV on a centre and 1 point on a share nine times in ten, but another choice of orbitals often changes a share by 10 to 60% of itself, and typically moves a centre by 0.1 eV, or by 0.3 for an early metal's d and 0.7 for a metal's p."}, "notes": ["Our DFT code projects the states on free atoms' orbitals, made orthogonal by Löwdin's method, and our own script averages over energy, so counts and shares are approximate.", "A shell's centre is the mean energy of the middle 80% of its filled states, over all its element's atoms, and its marks are the means around their 10% and 90% points. Its count includes its share of the bonds, so a formally empty shell has one too.", "Energies are from the Fermi level, and states are counted down to −12 eV, or −17 for As 4s and As 4p. A shell may have gaps between its marks, so its centre is a mean and needn't be a level. Weight in a distant band can pull a mark far out, and the centre too.", "Densities of states are of both spins, and are converged to about 5%, except beside narrow peaks and in dips. Those at the Fermi level are averaged over about 0.1 eV, so beside a steep edge they take in its tail.", "The rest of the states lies in shells that aren't named, such as most elements' outer s, or in no orbital, as between the atoms. Most metals' empty p shells aren't projected on, so their neighbours' counts and shares take in part of that weight.", "These states are calculated without spin–orbit coupling, which would split Pt 5d."], "values": {"filled_shells": {"Pd 4d": {"electrons_per_atom": 9.2, "centre_eV": -2.81, "lower_mark_eV": -5.3, "upper_mark_eV": -0.7}, "Pt 5d": {"electrons_per_atom": 9.0, "centre_eV": -3.24, "lower_mark_eV": -5.8, "upper_mark_eV": -0.7}, "As 4s": {"electrons_per_atom": 1.6, "centre_eV": -12.83, "lower_mark_eV": -13.9, "upper_mark_eV": -4.5}, "As 4p": {"electrons_per_atom": 3.3, "centre_eV": -6.02, "lower_mark_eV": -7.8, "upper_mark_eV": -2.3}}, "states_at_the_fermi_level_per_eV_per_atom": 0.76, "mean_states_per_eV_per_atom_in_ranges_from_the_fermi_level": {"−1.5 to 0 eV": 1.17, "−0.3 to 0 eV": 1.05, "0 to 0.3 eV": 0.63, "0 to 1.5 eV": 0.43}, "shares_at_the_fermi_level_percent": {"Pt 5d": 72, "Pd 4d": 12, "As 4p": 4, "As 4s": 2, "the rest": 10}, "states_at_the_fermi_level_per_eV_per_atom_of_its_element": {"Pd 4d": 0.63, "Pt 5d": 0.76, "As 4s": 0.11, "As 4p": 0.2}}, "structure": {"cell": {"a": 3.912, "c": 7.284}, "sites": [["Pd", "1a", 0, 0, 0], ["Pt", "1c", 0.5, 0.5, 0], ["Pt", "4i", 0, 0.5, 0.2815], ["As", "1b", 0, 0, 0.5]], "relaxed_in": "r²SCAN", "starting_structure": "a calculated one from the Alexandria database"}, "ground_state": {"method": "r²SCAN", "program": "our DFT code", "energy_above_hull_meV_per_atom": 53, "magnetic_order": "none"}, "notes_on_the_results": {"notes": ["Within 1.5 eV of the Fermi level the density of states, per eV and atom and averaged over about 0.1 eV, is highest (1.71) at −0.45 eV. Within 1.5 eV of the Fermi level it is lowest (0.28) at +0.75 eV."]}, "run_times": {"this_property": ["Our DFT code, r²SCAN single point with density of states (7 atoms, 405 k-points, 2,601-point k-mesh for the density of states): 35 s on 4 vCPUs (AMD EPYC)."]}}